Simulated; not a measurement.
{"material": "amorphous SiO₂/largely crystalline HfO₂ with an oxide layer of 75% Ge and 25% Sc", "family": "dipole layers between amorphous silica and largely crystalline hafnia", "design": {"dopant": "Ge", "codopant": "Sc", "share": 25}, "added_cations_1e14_per_cm2": {"Ge": 5.44, "Sc": 1.81}, "method": "Learned potentials made this structure. NEP89 quenched the two films, and PET-MAD relaxed them, and then, with every mass set to 25 u, melted the middle of the stack at 5000 K, held it at 3200 K for 4.5 ps, cooled it to 1400 K in 9 ps and then to 100 K, and relaxed it. r²SCAN at 500 eV (PAW, Γ point, dipole correction) then relaxed it for up to 12 steps, towards 0.12 eV/Å. Atoms tagged 0 stayed where the potentials put them, and those tagged 2 moved as one body. The undoped stacks' and crystalline oxides' values were calculated beforehand in the DFT code, with the same PAW files. A threshold shift is the vacuum step of a blank, which is the same stack with a layer of HfO₂, less this stack's.", "check_against_measurements": "This method missed its check: for six elements, differences between mean shifts were 0.32 V off, where 0.25 was allowed and predicting no change gives 0.44. That supports a large change's direction, and not its size. The other quantities are unchecked. No measured shift was compared for Ge. Measured with Sc alone, in other stacks: −0.05 V for a whole film of its oxide, with fixed charge taken out (Adachi et al., ECS Transactions 11(4), 157, 2007).", "limits": "There is no silicon channel, gate metal or fixed charge, and the layer was put at the interface by hand. The potentials have no explicit long-range electrostatics. PET-MAD's energies favour large dipoles more than r²SCAN's do, so it probably exaggerates differences between layers. The slab's free faces can set its gap. The melt's height is fixed by an assumed volume for each oxide, which the added thickness mostly repeats.", "note": "This is one small glass. Its step scatters from glass to glass by 0.6 to 1.2 V, depending on the layer, so only the mean of many is a prediction. A state's shares are as the DFT code divides it among the atoms, and another division would give other shares.", "zero_of_the_shifts": "The blank only adds HfO₂ to HfO₂, which should shift nothing, yet its vacuum step lies 0.26 ± 0.05 V from that of the stack with no layer, for an unknown cause. So the zero of these shifts is unsure by about that much, and those from the blank were mostly more negative than the measured ones. This layer's mean shift is negative from the blank and positive from the stack with no layer, so the calculation doesn't show which way it moves a threshold.", "threshold_shift_of_all_cells_V": {"mean": -0.176, "standard_error": 0.079, "cells": 125, "mean_from_the_stack_with_no_layer": 0.093}, "r2SCAN": {"vacuum_step_hafnia_less_silica_eV": -1.502, "slab_gap_eV": 4.191, "highest_filled_state_shares": {"O": 0.96, "Si": 0.0, "Hf": 0.03, "Ge": 0.01, "Sc": 0.01}, "lowest_empty_state_shares": {"O": 0.49, "Si": 0.0, "Hf": 0.35, "Ge": 0.15, "Sc": 0.01}, "threshold_shift_V": 0.133, "largest_force_left_eV_per_angstrom": 0.578, "dopants": {"Ge": {"effective_coordination_number": 4.23, "oxygen_bond_angstrom": 1.787, "share_of_its_oxygens_on_Si": 0.04, "share_of_its_oxygens_on_Hf": 0.78}, "Sc": {"effective_coordination_number": 4.73, "oxygen_bond_angstrom": 2.045, "share_of_its_oxygens_on_Si": 0.38, "share_of_its_oxygens_on_Hf": 0.62}}, "Si_O_Si_bridges": 45, "oxygens_on_one_Si": 6, "O_O_bonds": 0}, "structure_from_the_learned_potentials": {"cell_angstrom": [10.5, 10.5, 29.0], "elements": "O O Si O O O O Si Si O O Si O O O Si O O Si Si Si O O Si O O O Si O O Si Si O O O O O Si Si O O O Si Si O O Si O O Si O O O O O O O O O Si O Si Si O O O O Si Si O O Si Hf O O O Hf Hf O O O Hf O Hf O Hf Hf O O Hf Hf O O O O Hf O O O O Hf Hf O Hf Hf O O O O O O O O O Hf Hf Hf Hf O O O O O Hf O O Hf O O O O Hf O O O Hf Hf O O O Hf O O O Ge Ge Ge O O Ge Ge O Sc O O O O O O O O O O Sc O Ge O", "tags": "10001011101011000110110111110011001110110101000100010101111001010000100011221212111121222222212221121212211211221112122212211111111212221122122111111111111111111111111", "positions_angstrom": [[9.863, 3.276, 10.085], [0.514, 7.755, 8.007], [7.578, 5.099, 6.045], [5.448, 2.96, 7.4], [10.022, 0.967, 11.233], [6.96, 9.418, 5.828], [0.399, 6.911, 13.56], [10.25, 4.673, 10.855], [2.485, 0.652, 9.363], [1.35, 4.02, 5.461], [1.129, 9.39, 12.835], [0.034, 3.964, 6.445], [1.23, 1.66, 9.162], [3.59, 10.269, 12.916], [3.249, 5.728, 5.691], [6.077, 6.374, 8.299], [7.47, 6.648, 5.472], [10.004, 5.95, 9.847], [10.243, 1.706, 9.789], [3.808, 7.034, 6.455], [6.406, 2.611, 11.626], [5.955, 4.144, 11.738], [5.039, 7.69, 5.626], [8.532, 0.779, 11.876], [1.341, 4.69, 11.259], [7.683, 0.052, 10.674], [6.303, 2.133, 10.076], [5.09, 4.983, 10.644], [6.71, 7.757, 7.732], [0.316, 5.029, 7.637], [6.435, 0.536, 9.755], [1.602, 7.835, 13.026], [4.504, 6.445, 7.829], [2.979, 3.756, 7.532], [7.914, 2.318, 12.14], [2.357, 0.474, 10.978], [9.423, 5.018, 12.196], [4.164, 3.02, 8.356], [9.419, 6.307, 13.216], [8.287, 0.071, 13.274], [4.05, 3.232, 5.208], [2.076, 6.131, 9.254], [5.555, 2.891, 5.793], [2.025, 0.198, 12.554], [9.461, 0.794, 8.639], [3.743, 1.508, 8.765], [9.966, 0.881, 7.11], [5.14, 10.315, 10.511], [0.534, 10.145, 6.797], [2.902, 4.169, 5.941], [2.411, 9.718, 8.536], [6.052, 6.048, 9.88], [6.595, 4.036, 5.281], [5.551, 1.493, 12.516], [0.008, 2.388, 6.833], [5.814, 9.318, 12.956], [1.896, 7.334, 11.518], [3.844, 5.716, 11.338], [6.292, 3.294, 14.661], [0.559, 6.25, 8.648], [9.084, 4.483, 5.88], [5.035, 10.456, 12.139], [1.488, 8.949, 7.451], [4.412, 3.929, 9.644], [8.576, 0.774, 6.3], [6.12, 1.372, 5.618], [6.996, 5.216, 7.581], [7.029, 0.372, 6.554], [2.322, 5.938, 10.847], [2.605, 8.134, 6.565], [6.599, 0.377, 8.178], [6.583, 7.89, 6.108], [4.432, 8.827, 14.601], [8.856, 9.035, 20.122], [6.606, 5.565, 23.784], [1.686, 0.317, 21.978], [4.334, 3.846, 19.658], [2.798, 9.064, 22.259], [5.72, 3.553, 17.996], [9.463, 3.815, 21.779], [9.21, 4.72, 17.001], [8.279, 3.908, 15.442], [5.416, 8.987, 19.73], [9.66, 0.316, 19.675], [4.163, 2.067, 23.748], [1.78, 2.151, 18.318], [0.211, 0.314, 23.365], [4.216, 0.318, 21.784], [9.412, 2.066, 23.739], [2.8, 2.067, 22.268], [8.047, 5.564, 22.256], [9.41, 5.57, 23.735], [6.607, 9.06, 23.784], [3.001, 2.205, 20.097], [1.354, 2.065, 23.792], [5.462, 0.311, 23.368], [4.214, 3.814, 21.784], [8.237, 5.733, 20.213], [0.898, 0.167, 18.626], [6.933, 3.812, 21.977], [4.37, 7.273, 19.694], [5.461, 7.312, 23.362], [3.41, 9.522, 16.357], [5.461, 3.813, 23.369], [8.049, 2.064, 22.261], [7.508, 10.168, 15.58], [0.205, 5.379, 19.588], [1.684, 3.815, 21.978], [3.257, 5.554, 20.259], [5.571, 2.032, 19.927], [9.461, 7.314, 21.772], [6.934, 0.313, 21.974], [8.201, 3.631, 19.0], [4.144, 2.39, 16.274], [7.089, 1.888, 18.4], [0.209, 3.815, 23.367], [9.949, 6.538, 16.502], [2.797, 5.566, 22.262], [1.353, 5.567, 23.786], [9.465, 0.318, 21.777], [0.03, 0.053, 15.628], [4.212, 7.312, 21.778], [6.606, 2.061, 23.788], [4.578, 0.296, 19.694], [8.161, 1.544, 20.124], [8.478, 6.951, 17.996], [2.104, 9.088, 18.049], [8.694, 0.226, 17.906], [3.232, 0.628, 18.114], [3.228, 7.109, 17.95], [2.858, 9.013, 19.915], [0.208, 7.314, 23.359], [5.605, 5.746, 19.282], [1.68, 7.315, 21.967], [4.164, 9.062, 23.734], [8.047, 9.063, 22.254], [7.305, 5.294, 18.264], [7.624, 2.235, 16.472], [6.931, 7.314, 21.966], [1.355, 9.061, 23.784], [9.618, 7.183, 19.646], [9.413, 9.065, 23.729], [4.162, 5.567, 23.739], [0.434, 7.927, 18.122], [5.298, 3.817, 16.134], [9.037, 9.958, 16.334], [9.723, 3.984, 19.877], [2.8, 4.05, 18.203], [8.39, 7.431, 12.812], [0.478, 1.642, 15.002], [2.812, 5.525, 17.126], [9.068, 5.708, 14.702], [7.51, 8.616, 14.103], [4.078, 5.112, 16.004], [5.952, 7.807, 15.042], [5.14, 0.296, 15.039], [6.722, 5.053, 16.335], [9.622, 2.641, 14.579], [1.281, 2.28, 16.422], [1.518, 1.373, 13.556], [0.133, 2.49, 19.5], [5.691, 0.466, 17.84], [9.195, 8.286, 15.748], [6.882, 1.258, 14.581], [2.882, 7.737, 13.982], [4.384, 0.66, 16.604], [1.307, 5.875, 16.387]]}, "structure_after_r2SCAN": {"cell_angstrom": [10.5, 10.5, 29.0], "elements": "O O Si O O O O Si Si O O Si O O O Si O O Si Si Si O O Si O O O Si O O Si Si O O O O O Si Si O O O Si Si O O Si O O Si O O O O O O O O O Si O Si Si O O O O Si Si O O Si Hf O O O Hf Hf O O O Hf O Hf O Hf Hf O O Hf Hf O O O O Hf O O O O Hf Hf O Hf Hf O O O O O O O O O Hf Hf Hf Hf O O O O O Hf O O Hf O O O O Hf O O O Hf Hf O O O Hf O O O Ge Ge Ge O O Ge Ge O Sc O O O O O O O O O O Sc O Ge O", "tags": "10001011101011000110110111110011001110110101000100010101111001010000100011221212111121222222212221121212211211221112122212211111111212221122122111111111111111111111111", "positions_angstrom": [[9.897, 3.227, 10.048], [0.514, 7.755, 8.007], [7.578, 5.099, 6.045], [5.448, 2.96, 7.4], [10.085, 0.907, 11.227], [6.96, 9.418, 5.828], [0.659, 6.704, 13.594], [10.37, 4.58, 10.829], [2.531, 0.62, 9.386], [1.35, 4.02, 5.461], [1.308, 9.266, 12.854], [0.034, 3.964, 6.445], [1.265, 1.605, 9.205], [3.776, 10.067, 12.921], [3.249, 5.728, 5.691], [6.077, 6.374, 8.299], [7.47, 6.648, 5.472], [10.07, 5.905, 9.894], [10.273, 1.66, 9.791], [3.808, 7.034, 6.455], [6.454, 2.518, 11.668], [5.989, 4.059, 11.767], [5.039, 7.69, 5.626], [8.596, 0.717, 11.851], [1.48, 4.585, 11.128], [7.743, -0.003, 10.655], [6.371, 2.09, 10.096], [5.163, 4.925, 10.657], [6.71, 7.757, 7.732], [0.316, 5.029, 7.637], [6.486, 0.503, 9.753], [1.761, 7.7, 12.972], [4.504, 6.445, 7.829], [2.979, 3.756, 7.532], [7.981, 2.231, 12.149], [2.489, 0.392, 10.996], [9.659, 4.795, 12.261], [4.164, 3.02, 8.356], [9.705, 6.045, 13.312], [8.419, -0.084, 13.215], [4.05, 3.232, 5.208], [2.111, 6.124, 9.17], [5.555, 2.891, 5.793], [2.234, 0.055, 12.568], [9.461, 0.794, 8.639], [3.743, 1.508, 8.765], [9.966, 0.881, 7.11], [5.208, 10.231, 10.457], [0.534, 10.145, 6.797], [2.902, 4.169, 5.941], [2.411, 9.718, 8.536], [6.102, 6.003, 9.874], [6.595, 4.036, 5.281], [5.59, 1.371, 12.473], [0.008, 2.388, 6.833], [5.976, 9.117, 12.773], [1.915, 7.257, 11.428], [3.913, 5.707, 11.29], [6.715, 2.77, 14.831], [0.559, 6.25, 8.648], [9.084, 4.483, 5.88], [5.173, 10.328, 12.093], [1.488, 8.949, 7.451], [4.458, 3.897, 9.649], [8.576, 0.774, 6.3], [6.12, 1.372, 5.618], [6.996, 5.216, 7.581], [7.029, 0.372, 6.554], [2.402, 5.885, 10.747], [2.605, 8.134, 6.565], [6.599, 0.377, 8.178], [6.583, 7.89, 6.108], [4.674, 8.512, 14.464], [9.511, 8.405, 20.231], [7.334, 4.91, 23.882], [2.416, -0.338, 22.076], [4.986, 3.204, 19.765], [3.526, 8.409, 22.358], [6.329, 2.909, 18.095], [10.192, 3.16, 21.878], [9.705, 4.211, 16.991], [8.674, 3.557, 15.451], [6.126, 8.347, 19.796], [10.309, -0.324, 19.742], [4.892, 1.412, 23.846], [2.451, 1.535, 18.352], [0.94, -0.342, 23.463], [4.946, -0.338, 21.882], [10.141, 1.411, 23.838], [3.529, 1.411, 22.367], [8.776, 4.909, 22.354], [10.139, 4.914, 23.834], [7.336, 8.405, 23.883], [3.684, 1.582, 20.176], [2.083, 1.41, 23.89], [6.191, -0.344, 23.467], [4.943, 3.159, 21.883], [8.93, 5.063, 20.313], [1.511, -0.46, 18.628], [7.662, 3.157, 22.075], [5.069, 6.635, 19.791], [6.19, 6.657, 23.46], [3.915, 8.989, 16.381], [6.19, 3.158, 23.468], [8.778, 1.409, 22.36], [8.144, 9.473, 15.553], [0.869, 4.721, 19.658], [2.413, 3.16, 22.077], [3.955, 4.919, 20.362], [6.276, 1.373, 20.024], [10.19, 6.658, 21.871], [7.662, -0.342, 22.073], [8.905, 3.006, 19.023], [4.619, 1.779, 16.518], [7.765, 1.29, 18.488], [0.938, 3.159, 23.466], [10.548, 6.038, 16.574], [3.526, 4.911, 22.36], [2.082, 4.912, 23.884], [10.194, -0.337, 21.875], [0.372, -0.167, 15.451], [4.94, 6.657, 21.876], [7.335, 1.406, 23.886], [5.274, -0.361, 19.788], [8.866, 0.945, 20.227], [9.156, 6.382, 18.119], [2.763, 8.457, 18.192], [9.286, -0.3, 17.977], [3.876, -0.046, 18.262], [3.895, 6.497, 18.059], [3.572, 8.409, 20.044], [0.938, 6.659, 23.458], [6.289, 5.119, 19.396], [2.409, 6.66, 22.066], [4.893, 8.407, 23.833], [8.776, 8.408, 22.352], [7.992, 4.721, 18.365], [8.25, 1.72, 16.519], [7.66, 6.659, 22.065], [2.084, 8.406, 23.883], [10.312, 6.55, 19.771], [10.142, 8.41, 23.828], [4.891, 4.912, 23.838], [1.196, 7.251, 18.459], [5.777, 3.249, 16.319], [9.659, 9.492, 16.373], [10.405, 3.323, 19.962], [3.403, 3.467, 18.34], [8.677, 7.154, 12.863], [0.899, 1.44, 15.06], [3.36, 4.94, 17.277], [9.428, 5.42, 14.803], [7.622, 8.41, 13.834], [4.543, 4.485, 16.089], [6.166, 7.413, 14.724], [5.691, -0.189, 15.095], [7.172, 4.571, 16.512], [10.07, 2.433, 14.56], [1.748, 1.866, 16.532], [1.866, 1.258, 13.572], [0.832, 1.841, 19.578], [6.341, -0.127, 17.876], [10.322, 7.924, 16.191], [7.445, 0.796, 14.858], [3.091, 7.517, 13.836], [4.966, 0.05, 16.718], [1.887, 5.343, 16.491]]}, "run_times": ["melt and quench of 2 cells with the learned potential PET-MAD, 64 runs (167 atoms): 2,068 to 11,118 s each on 4 vCPUs (AMD EPYC, Intel Xeon).", "r²SCAN relaxation, 128 runs (167 atoms): 99 to 1,210 s each on 16 vCPUs (AMD EPYC, Intel Xeon).", "HSE06 single point, 4 runs (167 atoms): 429 to 736 s each on 16 vCPUs (AMD EPYC)."]}